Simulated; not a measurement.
{"conductor": "Ru (hcp)", "boundary": "Σ7 (21-30)[0001] symmetric tilt boundary", "disorientation_deg": 21.8, "guest": "N", "series": ["The resistance that guests add to the Σ7 (21-30)[0001] symmetric tilt boundary of Ru (hcp)", "The resistance that N adds to conductors' grain boundaries"], "method": "Landauer transmission at zero bias between two semi-infinite perfect crystals, from plane-wave PAW DFT in our DFT code, in r²SCAN, PBEsol and LAK (the meta-GGA of Lebeda, Aschebrock and Kümmel), all on one structure. The junction's potential comes from a slab of 110 atoms, with about 15 Å or more of each crystal, k-points that span 38 Å or more, a Gaussian smearing of 0.1 eV and no search for lower electronic states. The program then solved that slab again with Fermi–Dirac occupations at 300 K, on k-points that it chose for an error of 1% in the resistance (408 inequivalent ones in r²SCAN, where the table of runs counts the first run's). Each crystal's potential comes from a bulk run of its own. The plane waves fade out smoothly around 510 eV in r²SCAN, 480 eV in PBEsol and 570 eV in LAK. The conductance per area, G, is averaged over the electrons' energies at 300 K, with the atoms at rest, and is summed over 860 inequivalent k-points in r²SCAN, which the program refined. With G₁ and G₂ the perfect crystals' ballistic conductances, the specific resistance is 1/G − (1/G₁ + 1/G₂)/2, a formula that takes the arriving electrons' directions to be randomised. 1 fΩ m² is 10⁻¹⁵ Ω m². Those sizes and methods are of the cell with 3.28 guests per nm². The clean boundary has the same cutoffs, in its own repeat.", "structure_found_by": "The clean boundary is flat, ordered and at 0 K. 1,330 trials on interatomic potentials, ranked by the learned potential PET-MAD, proposed its forms. r²SCAN relaxed the best in a periodic bicrystal, whose boundaries are about 12 Å apart, and this is the lowest that ended soundly, or the simplest that ties with it. It was then set between two perfect crystals at r²SCAN's lattice, which were held at the offset of that bicrystal's grains, and r²SCAN relaxed the 18 Å between them again, in a slab with about 7 Å or more of each. At 1.64 guests per nm², a learned potential proposed the guest's sites, r²SCAN relaxed 7 of them, and the lowest sound one was taken. Each denser cell starts from that site in a smaller repeat, with no new search, so it needn't be the lowest form at its coverage, and whether it would form wasn't calculated. Every cell was relaxed as a bicrystal with guests at one of its two boundaries, whose grains could part and slide, and then between perfect crystals as the clean one was. The guests are an ordered array, and not a random one. The dilute guest had no moment over 0.1 μB, so no cell has spin.", "tests": "On 15 ordered grain boundaries in 11 conductors, 25 Å of each crystal in the slab changed the resistance by at most 0.5%. Relaxing a region about 10 Å thicker around each of those boundaries changed its resistance by at most 2%. As a second code, SIESTA with TBtrans repeated 200 of our smaller ordered boundaries in PBEsol, on the same structures and by the same formula. Of those, 95 had a guest, and 183 were drawn at random. It gave no result on 2 more. Our DFT code's whole resistance differed from SIESTA's by a median 1.3%, and by at most 20%. In seven null tests, in which the guest was the host's own atom in a shaken supercell, the resistance came within 1.5% of the clean boundary's, and our margin for a real change is twice that. Without the refined run, what the guests add in the main method moved by a median 0.2% of the clean boundary's resistance, and by at most 3%, in 51 cells of 19 cases. A null test at copper's coherent twin was then 3.6% off, so without that run the margin is 7% at a boundary that reflects under a tenth.", "lab_check": "We found no usable measurement of what a known amount of an impurity adds to a boundary's resistance. On elemental metals' clean boundaries this method missed its lab check, as in earlier studies, since real polycrystals resisted up to several times as much.", "the_dilute_site": {"about": "In r²SCAN, PBEsol and RPBE, on r²SCAN's structures, scaled to each method's lattice, at a fixed length and at 0 K. A negative energy favours the boundary over the guest's lowest site in the bulk. In 20 tests, twice the area moved such an energy by about 0.04 eV on average (3 to 6% of the mean size), and by 0.2 eV at most. The lab check above isn't of these energies.", "sort": "an added atom", "distance_from_the_boundary's_plane_A": 0.63, "segregation_energy_eV": {"r²SCAN": -1.74, "PBEsol": -1.74, "RPBE": -1.58}}, "by_coverage": [{"guests_per_nm2": 1.64, "guests'_spacing_along_their_rows_and_between_those_A": [8.3, 7.3], "doubts": ["Some of these results are doubtful; see the notes after them."], "results": {"r²SCAN": {"specific_resistance_fOhm_m2": 0.674, "conductance_per_fOhm_m2": 0.7378, "perfect_crystal's_ballistic_conductance_per_fOhm_m2": 1.47, "percent_of_channels_reflected": 49.7, "program's_estimate_of_the_k_sum's_error_in_the_conductance_percent": 0.8}, "PBEsol": {"specific_resistance_fOhm_m2": 0.678, "conductance_per_fOhm_m2": 0.7334, "perfect_crystal's_ballistic_conductance_per_fOhm_m2": 1.46, "percent_of_channels_reflected": 49.7, "program's_estimate_of_the_k_sum's_error_in_the_conductance_percent": 0.8}, "LAK": {"specific_resistance_fOhm_m2": 0.677, "conductance_per_fOhm_m2": 0.7365, "perfect_crystal's_ballistic_conductance_per_fOhm_m2": 1.47, "percent_of_channels_reflected": 49.9, "program's_estimate_of_the_k_sum's_error_in_the_conductance_percent": 0.8}}, "clean_boundary's_specific_resistance_fOhm_m2": {"r²SCAN": 0.576, "PBEsol": 0.58, "LAK": 0.579}, "added_resistance_fOhm_m2": {"r²SCAN": 0.097, "PBEsol": 0.098, "LAK": 0.098}, "added_as_percent_of_the_clean": {"r²SCAN": 17, "PBEsol": 17, "LAK": 17}, "agreement": "All 3 methods with a value have it raise the resistance, by 17%.", "in_r²SCAN": {"guest's_neighbours_within_1.25_times_its_shortest_bonds_A": {"Ru": [1.94, 2.02, 2.02, 2.11, 2.15]}, "widening_over_the_clean_boundary_A": 0.06, "grains'_slide_from_the_start_A": 0.05, "largest_change_in_a_distance_under_3.5_A_from_the_start_A": 0.03, "guest's_Bader_charge_e": -1.04}, "notes_on_the_results": {"doubts": ["In LAK this cell or the clean one lacks the second, refined self-consistent run, so their difference is less sure."]}}, {"guests_per_nm2": 3.28, "guests'_spacing_along_their_rows_and_between_those_A": [4.3, 7.2], "results": {"r²SCAN": {"specific_resistance_fOhm_m2": 0.7, "conductance_per_fOhm_m2": 0.723, "perfect_crystal's_ballistic_conductance_per_fOhm_m2": 1.46, "percent_of_channels_reflected": 50.6, "program's_estimate_of_the_k_sum's_error_in_the_conductance_percent": 0.8}, "PBEsol": {"specific_resistance_fOhm_m2": 0.707, "conductance_per_fOhm_m2": 0.7176, "perfect_crystal's_ballistic_conductance_per_fOhm_m2": 1.46, "percent_of_channels_reflected": 50.7, "program's_estimate_of_the_k_sum's_error_in_the_conductance_percent": 0.8}, "LAK": {"specific_resistance_fOhm_m2": 0.702, "conductance_per_fOhm_m2": 0.7222, "perfect_crystal's_ballistic_conductance_per_fOhm_m2": 1.46, "percent_of_channels_reflected": 50.7, "program's_estimate_of_the_k_sum's_error_in_the_conductance_percent": 0.8}}, "clean_boundary's_specific_resistance_fOhm_m2": {"r²SCAN": 0.576, "PBEsol": 0.58, "LAK": 0.579}, "added_resistance_fOhm_m2": {"r²SCAN": 0.124, "PBEsol": 0.127, "LAK": 0.123}, "added_as_percent_of_the_clean": {"r²SCAN": 22, "PBEsol": 22, "LAK": 21}, "agreement": "All 3 methods with a value have it raise the resistance, by 21% to 22%.", "in_r²SCAN": {"guest's_neighbours_within_1.25_times_its_shortest_bonds_A": {"Ru": [1.91, 2.04, 2.04, 2.13, 2.13, 2.35]}, "widening_over_the_clean_boundary_A": 0.1, "grains'_slide_from_the_start_A": 0.11, "largest_change_in_a_distance_under_3.5_A_from_the_start_A": 0.13, "guest's_Bader_charge_e": -1.07}}], "the_boundary": {"about": "In r²SCAN, for the clean boundary in the periodic bicrystal. A bond joins atoms within 3.24 Å. An atom is disturbed if its neighbours lie, as a root mean square, over a tenth of the shortest bond from their places in either grain.", "lattice_constants_A": [2.704, 2.704, 4.262], "energy_J_m2": 1.841, "excess_volume_A3_per_A2": 0.29, "repeat's_area_A2": 30.5, "the_boundary's_plane_is": "no mirror or glide plane", "disturbed_atoms_per_nm2": 32.8, "net_bonds_missing_per_nm2": 9.8, "shortest_distances_A": {"bicrystal": {"Ru–Ru": 2.38}, "bulk": {"Ru–Ru": 2.64}}}, "structure_at_3.28_guests_per_nm2": {"guest's_place_among_the_atoms_between_counted_from_0": 21, "repeat_in_the_plane_A": [[4.2623, 0.0, 0.0], [0.0, 7.1544, 0.0]], "lower_crystal": {"fills_the_heights_below_A": 3.18, "vectors_A": [[4.2623, 0.0, 0.0], [0.0, 7.1544, 0.0], [0.0, -2.5551, 0.8851]], "atoms_A": [["Ru", 1.065, 1.729, 5.688], ["Ru", 3.197, 3.262, 5.983]]}, "atoms_between_A": [["Ru", 3.197, 3.77, 3.329], ["Ru", 1.065, 6.837, 3.912], ["Ru", 3.196, 1.217, 4.215], ["Ru", 1.066, 4.277, 4.802], ["Ru", 3.196, 5.818, 5.086], ["Ru", 1.066, 1.722, 5.698], ["Ru", 3.197, 3.257, 5.989], ["Ru", 1.064, 6.335, 6.551], ["Ru", 3.196, 0.704, 6.898], ["Ru", 1.065, 3.779, 7.463], ["Ru", 3.196, 5.316, 7.715], ["Ru", 1.067, 1.212, 8.361], ["Ru", 3.199, 2.74, 8.678], ["Ru", 1.068, 5.834, 9.15], ["Ru", 3.194, 0.2, 9.548], ["Ru", 1.064, 3.249, 10.142], ["Ru", 3.196, 4.771, 10.281], ["Ru", 1.079, 0.78, 11.152], ["Ru", 3.184, 2.287, 11.387], ["Ru", 1.103, 5.373, 11.665], ["Ru", 2.864, 7.04, 12.89], ["N", 0.515, 7.019, 12.89], ["Ru", 1.079, 2.866, 12.887], ["Ru", 3.201, 4.41, 12.89], ["Ru", 1.101, 5.376, 14.112], ["Ru", 3.183, 2.287, 14.389], ["Ru", 1.078, 0.781, 14.626], ["Ru", 3.196, 4.769, 15.494], ["Ru", 1.065, 3.247, 15.642], ["Ru", 3.193, 0.198, 16.229], ["Ru", 1.068, 5.834, 16.628], ["Ru", 3.199, 2.74, 17.105], ["Ru", 1.068, 1.211, 17.418], ["Ru", 3.197, 5.316, 18.06], ["Ru", 1.065, 3.779, 18.312], ["Ru", 3.196, 0.699, 18.88], ["Ru", 1.065, 6.33, 19.228], ["Ru", 3.198, 3.253, 19.785], ["Ru", 1.066, 1.716, 20.079], ["Ru", 3.197, 5.813, 20.695], ["Ru", 1.067, 4.273, 20.975], ["Ru", 3.197, 1.215, 21.567]], "upper_crystal": {"fills_the_heights_above_A": 21.712, "vectors_A": [[-4.2623, 0.0, 0.0], [0.0, -7.1544, 0.0], [0.0, 2.5551, 0.8851]], "atoms_A": [["Ru", 3.197, 5.304, 18.024], ["Ru", 1.066, 3.771, 18.32]]}}, "run_times": ["r²SCAN relaxation between two leads, in our DFT code, 3 runs (73 to 147 atoms): 12 to 26 s each on one H200.", "r²SCAN relaxation of a bicrystal and its third vector, in our DFT code, 2 runs (108 to 109 atoms): 15 to 17 s each on one H200.", "r²SCAN transmission in our DFT code, 3 runs (109 to 219 atoms): 311 to 4,896 s each on one H200.", "PBEsol transmission in our DFT code, 3 runs (109 to 219 atoms): 265 to 3,737 s each on one H200.", "transmission in our DFT code, with no result as it passed its time limit: 7,204 s on one H200.", "LAK transmission in our DFT code, in which at least one calculation stopped for want of memory (219 atoms): 1,683 s on 32 vCPUs (Intel Xeon).", "LAK transmission in our DFT code, 2 runs (110 to 219 atoms): 266 to 1,892 s each on one H200.", "LAK transmission in our DFT code (109 atoms): 543 s on one H100.", "r²SCAN relaxation of a bicrystal and its third vector, in our DFT code, 2 runs (54 to 55 atoms): 64 to 123 s each on 16 vCPUs (AMD EPYC)."]}